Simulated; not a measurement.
{"formula": "InSnSe2", "space_group": "R-3m", "property": "plasma frequency and Fermi velocity", "method": {"name": "r²SCAN+rVV10", "program": "The DFT code and BoltzTraP2 26.3.1", "known_error": "In our tests on 28 metals, its plasma frequencies missed the measured ones by 13% in the median and were mostly too high, most of all in the magnets Fe and FeSn, at 1.7 and 2.6 times the measured."}, "notes": ["BoltzTraP2 interpolated the bands from 213 irreducible k-points. The sums over the Fermi surface are at 300 K, without spin–orbit coupling. The plasma frequency is Drude's, unscreened. All electrons are taken to have one mean free path λ, which isn't calculated. Correlations that make electrons heavier are left out."], "structure": {"cell": {"a": 4.161, "c": 20.591}, "sites": [["In", "3a", 0, 0, 0], ["Sn", "3b", 0, 0, 0.5], ["Se", "6c", 0, 0, 0.2513]], "relaxed_in": "r²SCAN+rVV10", "starting_structure": "a calculated one from the Alexandria database"}, "values": {"plasma_frequency_eV": 4.97, "rms_fermi_velocity_1e5_m_per_s": 7.18, "resistivity_times_mean_free_path_1e-16_ohm_m2": 15.3, "lowest_plasma_frequency_eV": 4.91, "highest_plasma_frequency_eV": 5.1, "resistivity_times_mean_free_path_along_best_axis_1e-16_ohm_m2": 14.8, "resistivity_times_mean_free_path_along_worst_axis_1e-16_ohm_m2": 15.5}, "ground_state": {"method": "r²SCAN+rVV10", "program": "dft", "energy_above_hull_meV_per_atom": 93, "magnetic_order": "none"}, "notes_on_the_results": {"notes": ["The plasma frequency is 4.91 eV in the ab plane and 5.10 along c, with a root mean square of 4.97. On their own k-mesh, these sums have 0.47 states per eV and atom at the Fermi level.", "The resistivity times λ is 15.5 × 10⁻¹⁶ Ω m² in the ab plane and 14.8 along c, with a harmonic mean of 15.3."]}, "run_times": {"this_property": ["r²SCAN+rVV10 single point with band energies, 3 runs (4 atoms, 500 k-points): from 15 s (bands at 98 k-points) to 25 s (bands at 320 k-points) on 4 vCPUs (Intel Xeon), summing to 57 s.", "BoltzTraP2, band interpolation and Boltzmann transport, 2 runs (4 atoms, 2 bands): 5 s (98 irreducible k-points) and 6 s (213 irreducible k-points) on 4 vCPUs (AMD EPYC).", "Together these used 4.5 vCPU-minutes."]}}